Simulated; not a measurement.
{"conductor": "MoSi2 (C11b)", "space_group": "I4/mmm (139)", "shape": "a free-standing (001) film with both faces ending in Si that, as cut, lies 1.29 Å above the next layer, of Mo", "atoms_in_the_bare_cut's_repeat": "Mo5Si10", "nominal_thickness_nm_at_r²SCAN's_lattice": 1.95, "series": ["The (001) films of MoSi2 (C11b) with both faces ending in Si that, as cut, lies 1.29 Å above the next layer, of Mo", "Conductors' bare films of about 1.8 nm in thickness"], "about": "The ballistic conductance counts the channels that are open along the current, with the atoms at rest. It's the most that this perfect periodic structure could pass, with ideal contacts, and isn't a resistivity: a real line conducts far less once it's longer than a mean free path, and roughness can scatter its surface's states most.", "method": "Plane-wave PAW DFT in VASP, in r²SCAN, PBEsol, RPBE and PBEsol+SOC, at 450 eV, with the datasets Si and Mo_pv, about 15 Å of vacuum and no dipole correction. The structure is r²SCAN's, and in PBEsol and RPBE it's scaled evenly to that method's own bulk volume, without being relaxed again. PBEsol+SOC adds spin–orbit coupling to PBEsol's converged potential, without further self-consistency. The self-consistent run, which gives the work function, has a Gaussian smearing of 0.06 eV, and k-points that span 60 Å or more. In its fixed potential we took the bands and their slopes at 435 k-points in r²SCAN, on a mesh that is 3 times as fine near the Fermi level. Our own script then continued each level linearly across its cell of that mesh, found the chemical potential at 300 K, and averaged the number of open channels over the electrons' energies. The bulk's values are calculated likewise, along the same direction. The nominal thickness is that of a layer that holds the conductor's atoms at the bulk's mean volume for an atom. The excess energy is at 0 K, over as much of the bulk crystal as its atoms make. 1 fΩ m² is 10⁻¹⁵ Ω m², and one quantum is 77.5 µS.", "structure_found_by": "It's a flat cut through the crystal. It keeps r²SCAN's bulk lattice along its plane, in the shortest repeat. PBEsol relaxed all its atoms, both as cut and from a shaken start with no symmetry. The shaken one ended no lower, to within 6 meV, so r²SCAN then relaxed the other. Longer repeats and other packings weren't searched, so it needn't be the lowest form, and a real film might reconstruct or break up. r²SCAN's relaxation has 0.1 eV of smearing, and k-points that span 40 Å or more. With those it also tried a start with parallel moments and one with mixed signs. No moment of 0.1 μB stayed that lowers the cell by 3 meV, so the final runs start with no spin.", "tests": "Our sums gave free electrons' exact conductance within 1% in one, two and three dimensions, but they can miscount at a node or a small gap, usually upwards, unless the mesh there is very fine. Several metals' bulk conductances are within about 1% of those that a second code, our DFT code, gave by another method, and CoSi's and CuAl2's within 3%. A finer mesh moved most tested bulks' by at most about 1%. In seven films, of Cu, Ru, Mo, NiAl, MoP, CoSi and NbAs, a cutoff of 600 eV, 5 Å more vacuum, denser k-points or a finer mesh for the bands moved r²SCAN's conductance by at most 1.1%, its excess energy by 0.4% and its work function by 0.03 eV (0.7%). ", "lab_check": "The conductance hasn't been checked against measurements. The work functions missed our check, on 24 clean faces of ten elements, in films of 1.5 nm or more, against Derry, Kern and Worth's recommended values (as arXiv:1902.07811 quotes them). On average r²SCAN's were 0.28 eV (5.9%) off, PBEsol's 0.20 eV (4.2%) and RPBE's 0.41 eV (8.7%), mostly too low, where our mark was 5%. Their changes between faces were 38 to 43% off, against a mark of 35%, though about 89% had the right sign.", "results": {"r²SCAN": {"ballistic_conductance_along": {"[010]": {"in_quanta_of_2e2_over_h_per_nm_of_width": 4.91, "per_area_of_the_cross_section_per_fOhm_m2": 0.195, "the_bulk's_per_fOhm_m2": 0.108, "over_the_bulk's": 1.8, "quanta_with_the_chemical_potential_shifted_by_eV": {"-0.2": 5.86, "-0.1": 4.87, "+0.1": 5.12, "+0.2": 5.69}, "conductivity_over_the_bulk's_if_all_states_had_one_lifetime": 1.64}, "[110]": {"in_quanta_of_2e2_over_h_per_nm_of_width": 4.99, "per_area_of_the_cross_section_per_fOhm_m2": 0.198, "the_bulk's_per_fOhm_m2": 0.113, "over_the_bulk's": 1.76, "quanta_with_the_chemical_potential_shifted_by_eV": {"-0.2": 5.72, "-0.1": 4.86, "+0.1": 5.27, "+0.2": 6.03}, "conductivity_over_the_bulk's_if_all_states_had_one_lifetime": 1.64}}, "density_of_states_at_the_chemical_potential_per_eV_and_atom_of_the_conductor": 0.113, "the_bulk's_density_of_states": 0.0679, "work_function_eV": 4.6, "excess_energy_eV_per_atom": 0.21, "excess_energy_per_nominal_surface_J_m2": 2.46}, "PBEsol": {"lengths_scaled_by": 0.9975, "ballistic_conductance_along": {"[010]": {"in_quanta_of_2e2_over_h_per_nm_of_width": 5.41, "per_area_of_the_cross_section_per_fOhm_m2": 0.215, "the_bulk's_per_fOhm_m2": 0.118, "over_the_bulk's": 1.82, "quanta_with_the_chemical_potential_shifted_by_eV": {"-0.2": 6.36, "-0.1": 4.86, "+0.1": 5.98, "+0.2": 7.7}, "conductivity_over_the_bulk's_if_all_states_had_one_lifetime": 1.58}, "[110]": {"in_quanta_of_2e2_over_h_per_nm_of_width": 5.61, "per_area_of_the_cross_section_per_fOhm_m2": 0.223, "the_bulk's_per_fOhm_m2": 0.122, "over_the_bulk's": 1.83, "quanta_with_the_chemical_potential_shifted_by_eV": {"-0.2": 6.21, "-0.1": 4.82, "+0.1": 6.46, "+0.2": 8.39}, "conductivity_over_the_bulk's_if_all_states_had_one_lifetime": 1.58}}, "density_of_states_at_the_chemical_potential_per_eV_and_atom_of_the_conductor": 0.15, "the_bulk's_density_of_states": 0.0801, "work_function_eV": 4.5, "excess_energy_eV_per_atom": 0.224, "excess_energy_per_nominal_surface_J_m2": 2.63}, "RPBE": {"lengths_scaled_by": 1.0085, "ballistic_conductance_along": {"[010]": {"in_quanta_of_2e2_over_h_per_nm_of_width": 5.09, "per_area_of_the_cross_section_per_fOhm_m2": 0.2, "the_bulk's_per_fOhm_m2": 0.112, "over_the_bulk's": 1.79, "quanta_with_the_chemical_potential_shifted_by_eV": {"-0.2": 6.49, "-0.1": 4.75, "+0.1": 5.61, "+0.2": 7.32}, "conductivity_over_the_bulk's_if_all_states_had_one_lifetime": 1.58}, "[110]": {"in_quanta_of_2e2_over_h_per_nm_of_width": 5.23, "per_area_of_the_cross_section_per_fOhm_m2": 0.205, "the_bulk's_per_fOhm_m2": 0.116, "over_the_bulk's": 1.77, "quanta_with_the_chemical_potential_shifted_by_eV": {"-0.2": 6.33, "-0.1": 4.72, "+0.1": 5.95, "+0.2": 7.94}, "conductivity_over_the_bulk's_if_all_states_had_one_lifetime": 1.58}}, "density_of_states_at_the_chemical_potential_per_eV_and_atom_of_the_conductor": 0.14, "the_bulk's_density_of_states": 0.0802, "work_function_eV": 4.42, "excess_energy_eV_per_atom": 0.188, "excess_energy_per_nominal_surface_J_m2": 2.17}, "PBEsol+SOC": {"lengths_scaled_by": 0.9975, "ballistic_conductance_along": {"[010]": {"in_quanta_of_2e2_over_h_per_nm_of_width": 5.33, "per_area_of_the_cross_section_per_fOhm_m2": 0.212, "the_bulk's_per_fOhm_m2": 0.117, "over_the_bulk's": 1.81, "quanta_with_the_chemical_potential_shifted_by_eV": {"-0.2": 6.27, "-0.1": 4.75, "+0.1": 5.9, "+0.2": 7.29}, "conductivity_over_the_bulk's_if_all_states_had_one_lifetime": 1.55}, "[110]": {"in_quanta_of_2e2_over_h_per_nm_of_width": 5.5, "per_area_of_the_cross_section_per_fOhm_m2": 0.219, "the_bulk's_per_fOhm_m2": 0.121, "over_the_bulk's": 1.81, "quanta_with_the_chemical_potential_shifted_by_eV": {"-0.2": 6.13, "-0.1": 4.69, "+0.1": 6.28, "+0.2": 7.99}, "conductivity_over_the_bulk's_if_all_states_had_one_lifetime": 1.55}}, "density_of_states_at_the_chemical_potential_per_eV_and_atom_of_the_conductor": 0.153, "the_bulk's_density_of_states": 0.08}}, "agreement_on_the_conductance_per_area": {"[010]": {"range_across_methods_as_percent_of_their_mean": 10, "it_is": "above the bulk's in every method"}, "[110]": {"range_across_methods_as_percent_of_their_mean": 12, "it_is": "above the bulk's in every method"}}, "inside_the_film": {"about": "In r²SCAN. The shares of the conductance along [010] weigh each state by its projections on the atoms' spheres, which favour d orbitals.", "layers": 15, "spacings_of_the_top_layers_in_the_bulk_and_here_A": [[1.288, 1.22], [1.288, 1.275], [1.334, 1.299]], "percent_of_the_conductance_by_layer_from_the_top": [["Si", 8.6], ["Mo", 24.1], ["Si", 0.5], ["Si", 0.9], ["Mo", 10.4], ["Si", 0.5], ["Si", 0.4], ["Mo", 9.2], ["Si", 0.4], ["Si", 0.5], ["Mo", 10.4], ["Si", 0.9], ["Si", 0.5], ["Mo", 24.1], ["Si", 8.6]]}, "structure_in_r²SCAN": {"repeat_A": [[3.2033, 0.0, 0.0], [0.0, 3.2033, 0.0]], "currents'_directions": {"[010]": [1.0, 0.0, 0.0], "[110]": [0.707, -0.707, 0.0]}, "atoms_A": [["Si", 0.0, 0.0, 7.588], ["Mo", 1.602, 1.602, 8.808], ["Si", 0.0, 0.0, 10.084], ["Si", 1.602, 1.602, 11.382], ["Mo", 0.0, 0.0, 12.688], ["Si", 1.602, 1.602, 13.97], ["Si", 0.0, 0.0, 15.312], ["Mo", 1.602, 1.602, 16.6], ["Si", 0.0, 0.0, 17.888], ["Si", 1.602, 1.602, 19.23], ["Mo", 0.0, 0.0, 20.512], ["Si", 1.602, 1.602, 21.818], ["Si", 0.0, 0.0, 23.116], ["Mo", 1.602, 1.602, 24.392], ["Si", 0.0, 0.0, 25.612]]}, "run_times": ["r²SCAN relaxation of a bulk crystal, in VASP, 2 runs (3 atoms): 66 to 120 s each on 16 vCPUs (AMD EPYC).", "r²SCAN bands of a bulk crystal, in VASP (3 atoms): 1,870 s on 32 vCPUs (AMD EPYC).", "PBEsol relaxation of a bulk crystal, in VASP, 2 runs (3 atoms): 22 to 82 s each on 16 vCPUs (AMD EPYC).", "PBEsol bands of a bulk crystal, in VASP (3 atoms): 636 s on 32 vCPUs (AMD EPYC).", "RPBE relaxation of a bulk crystal, in VASP, 2 runs (3 atoms): 21 to 88 s each on 16 vCPUs (AMD EPYC).", "RPBE bands of a bulk crystal, in VASP (3 atoms): 575 s on 32 vCPUs (AMD EPYC).", "PBEsol bands with spin–orbit coupling of a bulk crystal, in VASP (3 atoms): 6,465 s on 32 vCPUs (AMD EPYC).", "PBEsol relaxation of a film, in VASP, 2 runs (15 atoms): 138 to 667 s each on 16 vCPUs (AMD EPYC).", "r²SCAN relaxation of a film, in VASP (15 atoms): 282 s on 16 vCPUs (AMD EPYC).", "r²SCAN single point of a film, in VASP, 2 runs (15 atoms): 428 to 1,178 s each on 16 vCPUs (AMD EPYC).", "r²SCAN bands of a film, in VASP (15 atoms): 3,883 s on 16 vCPUs (AMD EPYC).", "r²SCAN single point of a bulk crystal, in VASP (3 atoms): 104 s on 16 vCPUs (Intel Xeon).", "PBEsol bands of a film, in VASP (15 atoms): 1,062 s on 16 vCPUs (AMD EPYC).", "PBEsol single point of a bulk crystal, in VASP (3 atoms): 59 s on 16 vCPUs (Intel Xeon).", "RPBE bands of a film, in VASP (15 atoms): 1,198 s on 16 vCPUs (AMD EPYC).", "RPBE single point of a bulk crystal, in VASP (3 atoms): 60 s on 16 vCPUs (Intel Xeon).", "PBEsol bands with spin–orbit coupling of a film, in VASP (15 atoms): 5,624 s on 16 vCPUs (AMD EPYC)."]}